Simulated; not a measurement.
{"formula": "CaRhIr", "space_group": "Imma", "property": "electric field gradients and quadrupole couplings", "method": {"name": "r²SCAN", "program": "dft", "known_error": "These runs use's own PAW data, which differ from the ground state's."}, "notes": ["The gradients are for atoms at rest. Vzz is the tensor's principal value of largest size. A coupling is the size of eQVzz/h, for the isotope's tabulated quadrupole moment Q (Stone, IAEA, INDC(NDS)-0833, 2021).", "Spin–orbit coupling is left out, which can move the gradients at and beside Ir. In our tests it moved some heavy elements' by next to nothing, and Bi's in Bi₂Se₃ by over half."], "caution": "Some of these results are doubtful; see the notes after them.", "values": {"sites": {"Ca": {"Vzz_1e21_V_per_m2": -0.32, "asymmetry": 0.02, "isotope": "43Ca", "quadrupole_coupling_size_MHz": 0.315, "highest_NQR_line_MHz": 0.067}, "Rh": {"Vzz_1e21_V_per_m2": -3.66, "asymmetry": 0.44}, "Ir": {"Vzz_1e21_V_per_m2": -10.8, "asymmetry": 0.29, "Vzz_axis": "at 48° to its shortest bond (to Ir)", "isotope": "191Ir", "quadrupole_coupling_size_MHz": 213, "highest_NQR_line_MHz": 108}}}, "structure": {"cell": {"a": 5.206, "b": 5.362, "c": 7.6}, "sites": [["Ca", "4e", 0, 0.25, 0.6233], ["Rh", "4a", 0, 0, 0], ["Ir", "4c", 0.25, 0.25, 0.25]], "relaxed_in": "r²SCAN", "starting_structure": "a calculated one from the Alexandria database"}, "ground_state": {"method": "r²SCAN", "program": "dft", "energy_above_hull_meV_per_atom": 3, "magnetic_order": "none"}, "notes_on_the_results": {"notes": ["By Löwdin's projections in the DFT code, Ir's d orbitals hold 7.98 electrons, and dxy + dx²−y² − (dxz + dyz)/2 − dz² is +0.30, with z along the axis of Vzz. These counts move charge from anions to cations, so they compare only between sites with like neighbours, and to about 0.03 electron. A positive imbalance makes Vzz more positive, but uneven p orbitals, which aren't counted, often outweigh it.", "The gradient at Ir is less sure than the known error says.", "At Ca and Rh, a coarser mesh of k-points may change the gradient by up to a quarter, or by 0.04 × 10²¹ V/m² where it is small."]}, "run_times": {"this_property": ["r²SCAN single point with electric field gradients (6 atoms, 16×16×16 k-mesh): 2.2 min on 4 vCPUs (Intel Xeon).", "r²SCAN single point with electric field gradients on a coarser k-mesh as a check (6 atoms, 12×12×12 k-mesh): 23 s on 4 vCPUs (Intel Xeon).", "r²SCAN single point (6 atoms, 10×10×10 k-mesh): 21 s on 4 vCPUs (AMD EPYC).", "Together these used 12 vCPU-minutes."]}}